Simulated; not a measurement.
{"formula": "YbPS4", "space_group": "I4_1/acd", "property": "band gap", "method": {"name": "HSE06, without phonons or spin–orbit coupling", "program": "dft", "known_error": "We have no test on such magnets, and in our tests on 44 magnetic insulators of 3d metals HSE06 missed the measured gap by 0.7 eV on average."}, "notes": ["HSE06's band edges were sought on its k-mesh, at points where the ground state's bands lie at or near their edges, and where its own levels pointed to a narrower gap. So a place that symmetry doesn't fix is usually taken from those bands, and is only rough.", "Spin–orbit coupling, which is left out, splits a partly filled f shell, and may change this gap markedly.", "Coordinates of k are in the reciprocal axes of the conventional cell.", "The remaining notes are on the crystal's structure and ground state.", "r²SCAN binds trivalent Yb too weakly, by about 0.6 eV for each Yb atom beyond its usual error, and divalent YbCl₂ by 0.4, in our tests against measurement. It also puts Yb's filled 4f levels too high, which narrows the gap of a compound of divalent Yb or closes it.", "r²SCAN can choose the wrong magnetic order, or give one to a crystal that really has none."], "caution": "The crystal's structure or ground state is in some doubt; see the notes after the results.", "values": {"band_gap_eV": 1.39, "gap_type": "indirect, but nearly direct", "valence_top_at": "near k = (0.11, 0, 1)", "conduction_bottom_at": "Γ", "least_direct_gap_eV": 1.4, "least_direct_gap_at": "near k = (0.11, 0, 1)", "band_gap_with_spin_orbit_eV": null, "sizes_of_the_largest_moments_within_atomic_spheres_μB": {"Yb": 0.96}}, "structure": {"origin_choice": 2, "cell": {"a": 10.751, "c": 18.925}, "sites": [["Yb", "8a", 0, 0.25, 0.375], ["Yb", "8b", 0, 0.25, 0.125], ["P", "16e", 0.0364, 0, 0.25], ["S", "32g", 0.0672, 0.0064, 0.8398], ["S", "32g", 0.0892, 0.114, 0.0052]], "relaxed_in": "r²SCAN", "starting_structure": "a calculated one from the Materials Project"}, "ground_state": {"method": "r²SCAN", "program": "dft", "energy_above_hull_meV_per_atom": 0, "band_gap_eV": 0.11, "band_gap_with_spin_orbit_eV": 0.1, "magnetic_order": "antiferromagnetic"}, "notes_on_the_results": {"notes": ["HSE06 with spin–orbit coupling isn't set up here for magnets. The change that the coupling makes in r²SCAN would leave a gap of 1.39 eV, but what it does to this partly filled shell there needn't hold in HSE06.", "The remaining notes are on the crystal's structure and ground state.", "In its magnetic order, a distortion shifts atoms by up to 0.03 Å, which is averaged out in the structure that is given.", "The ground state's band edges weren't searched for again with spin–orbit coupling, so its gap with that may be too wide."]}, "run_times": {"this_property": ["HSE06 single point with band energies, 2 runs (48 atoms, 9 k-points, spin-polarised): 77 min (bands at 3 k-points) and 82 min (bands at 8 k-points) on 32 vCPUs (AMD EPYC)."]}}